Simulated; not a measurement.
{"formula": "Ca2HgBr6", "space_group": "C2/m", "property": "electric field gradients and quadrupole couplings", "method": {"name": "r²SCAN+rVV10", "program": "dft", "known_error": "These runs use's own PAW data, which differ from the ground state's."}, "notes": ["The gradients are for atoms at rest. Vzz is the tensor's principal value of largest size. A coupling is the size of eQVzz/h, for the isotope's tabulated quadrupole moment Q (Stone, IAEA, INDC(NDS)-0833, 2021). A site's number counts its element's sites in the structure's order.", "Spin–orbit coupling is left out, which can move the gradients at and beside Hg. In our tests it moved some heavy elements' by next to nothing, and Bi's in Bi₂Se₃ by over half.", "We haven't compared a gradient at Hg with measurement, so the known error doesn't cover it.", "The remaining notes are on the crystal's structure and ground state.", "The gap of a halide in r²SCAN+rVV10 is typically 25 to 35% too narrow, by our tests."], "values": {"sites": {"Ca": {"Vzz_1e21_V_per_m2": 0.57, "asymmetry": 0.18, "isotope": "43Ca", "quadrupole_coupling_size_MHz": 0.563, "highest_NQR_line_MHz": 0.12}, "Hg": {"Vzz_1e21_V_per_m2": 2.86, "asymmetry": 0.28, "Vzz_axis": "along a", "isotope": "201Hg", "quadrupole_coupling_size_MHz": 26.8, "highest_NQR_line_MHz": 13.6}, "Br1": {"Vzz_1e21_V_per_m2": 13.2, "asymmetry": 0.11, "isotope": "79Br", "quadrupole_coupling_size_MHz": 98.8, "highest_NQR_line_MHz": 49.5}, "Br2": {"Vzz_1e21_V_per_m2": -2.35, "asymmetry": 0.47, "isotope": "79Br", "quadrupole_coupling_size_MHz": 17.5, "highest_NQR_line_MHz": 9.08}, "Br3": {"Vzz_1e21_V_per_m2": -13.6, "asymmetry": 0.67, "isotope": "79Br", "quadrupole_coupling_size_MHz": 102, "highest_NQR_line_MHz": 54.5}}}, "structure": {"cell": {"a": 14.432, "b": 4.159, "c": 9.563, "beta": 102}, "sites": [["Ca", "4i", 0.3362, 0, 0.6698], ["Hg", "2a", 0, 0, 0], ["Br", "4i", 0.0226, 0, 0.302], ["Br", "4i", 0.3047, 0, 0.361], ["Br", "4i", 0.3633, 0, 0.9788]], "relaxed_in": "r²SCAN+rVV10", "starting_structure": "a calculated one from the Alexandria database"}, "ground_state": {"method": "r²SCAN+rVV10", "program": "dft", "energy_above_hull_meV_per_atom": 17, "magnetic_order": "none"}, "run_times": {"this_property": ["r²SCAN+rVV10 single point with electric field gradients (9 atoms, 144 k-points): 18 s on 4 vCPUs (Intel Xeon)."]}}